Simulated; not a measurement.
{"formula": "CuCrHfS4", "space_group": "P2", "property": "band gap", "method": {"name": "HSE06, without phonons or spin–orbit coupling, but for the values that name the coupling", "program": "dft", "known_error": "In our tests on 44 magnetic insulators of 3d metals, HSE06 missed the measured gap, mostly an edge of absorption, by 0.7 eV on average, and was usually too wide."}, "notes": ["Whether the gap is direct is judged in the zone of the magnetic cell, which is twice as large as the crystal's primitive cell and folds its bands.", "HSE06 can open a false gap in a magnetic chalcogenide, pnictide or intermetallic compound of V, Cr, Fe, Co or Ni that is really a metal, or make a real gap far too wide: in one of our tests three times the measured one.", "That is with the moments along c, and is only an estimate, since a magnet's band edges may be other states in the two methods.", "The remaining notes are on the crystal's structure and ground state.", "r²SCAN can choose the wrong magnetic order, or give one to a crystal that really has none."], "caution": "The crystal's structure or ground state is in some doubt; see the notes after the results.", "structure": {"cell": {"a": 5.972, "b": 7.187, "c": 6.088, "beta": 97.27}, "sites": [["Cu", "1a", 0, 0, 0], ["Cu", "1a", 0, 0.4552, 0], ["Cr", "1c", 0.5, 0.0708, 0], ["Cr", "1d", 0.5, 0.3263, 0.5], ["Hf", "1c", 0.5, 0.5593, 0], ["Hf", "1d", 0.5, 0.8334, 0.5], ["S", "2e", 0.2572, 0.5654, 0.311], ["S", "2e", 0.2571, 0.828, 0.8135], ["S", "2e", 0.264, 0.3089, 0.7999], ["S", "2e", 0.2699, 0.0829, 0.2981]], "relaxed_in": "r²SCAN", "starting_structure": "a calculated one from the Alexandria database"}, "values": {"band_gap_eV": 1.58, "gap_type": "indirect", "least_direct_gap_eV": 1.77, "band_gap_with_spin_orbit_eV": 1.57}, "ground_state": {"method": "r²SCAN", "program": "dft", "energy_above_hull_meV_per_atom": 81, "band_gap_eV": 0.86, "band_gap_with_spin_orbit_eV": 0.85, "magnetic_order": "antiferromagnetic"}, "notes_on_the_results": {"notes": ["The gap with spin–orbit coupling is HSE06's, less the 0.01 eV that the coupling takes from the gap in r²SCAN on this structure.", "The remaining notes are on the crystal's structure and ground state.", "The crystal lies 81 meV per atom above another structure of this formula, one from the Materials Project in space group Imma."]}, "run_times": {"this_property": ["HSE06 single point with band energies (28 atoms, 16 k-points, bands at 9 k-points, spin-polarised): 63 s on 32 vCPUs (AMD EPYC)."]}}